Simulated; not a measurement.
{"title": "H₂O replacing H on (*Si)₃SiH, with NH₃ as the proton's relay, on Si(111), with one H on each top Si atom", "sort": "exchange of an end group", "process": "chemical etching, by neutral molecules or atoms in a vacuum, with no ions, light or solvent", "equation": "(*Si)₃SiH + H₂O(g) + NH₃(g) → (*Si)₃Si(OH) + H₂(g) + NH₃(g)", "notation": "A star marks an atom that is bound to the rest of the solid, a dot a dangling bond, and (g) one molecule or atom in the gas.", "surface": "Si(111), with one H on each top Si atom.", "molecules": ["H₂O, water", "NH₃, ammonia"], "series": [{"series": "A molecule breaks one of a surface atom's bonds (the proton's relay: NH₃; the surface: Si(111), with one H on each top Si atom; the site: 1; the bond: to H; the atom's end groups: H; the atom's bonds to the solid: 3)", "what_changes": "the etchant", "here": "H₂O"}, {"series": "A molecule breaks one of a surface atom's bonds (the etchant: H₂O; the surface: Si(111), with one H on each top Si atom; the site: 1; the bond: to H; the atom's end groups: H; the atom's bonds to the solid: 3)", "what_changes": "the proton's relay", "here": "NH₃"}, {"series": "A molecule breaks one of a surface atom's bonds (the etchant: H₂O; the proton's relay: NH₃; the atom's end groups: H; the atom's bonds to the solid: 3; the kind of bond: an end group's)", "what_changes": "the surface and its site", "here": "Si(111), with one H on each top Si atom; site 1; (*Si)₃SiH; bond to H"}], "method": {"slab": "The slab was cut from the bulk crystal, with 3 bilayers and an H-capped back. The lowest bilayer and its H are held. For this record DFT relaxed all but the 27 held atoms of the slab's 72 (Si₅₄H₁₈), in a periodic cell of 11.53 by 11.53 Å at 120° (1.15 nm²) that is 27.5 Å high.", "dft": "Plane-wave PAW DFT, with a cutoff of 540 eV (around which the plane waves fade out), a 2×2 mesh of k-points shifted from Γ by 0.5 and 0.5 of a step, Gaussian smearing of 0.01 eV and a dipole correction. Each gas is one molecule in a box, at the same cutoff. Structures were converged on r²SCAN+rVV10's own forces, to 0.03 eV/Å unless a doubt says otherwise, by our optimiser, in which a learned potential only chooses the next point. Each energy is then a single point with a search for lower electronic states, magnetic ones included. The values in HSE06-D3(BJ), rev-vdW-DF2, RPBE and ωB97M-V are such single points on r²SCAN+rVV10's structures, and not those methods' own minima or saddles. RPBE has no dispersion term, so can put a state that dispersion binds, as it does a large adsorbed molecule, far too high.", "search": "Paths were searched with the potential PET-MAD (PET-MAD-S 1.6, learned from r²SCAN without spin), with D3(BJ) added. From 1 choice of reacting atoms it relaxed 179 poses with the bonds half made, tried to climb from 26 of them to saddles, and drove the bonds from 16 other starts, and found 38 paths, repeats included. 3 of the lowest paths were then tried in DFT. The record gives one that runs downhill from the gas if there is one, and otherwise the lowest, preferring those without side reactions. Each saddle has a negative curvature in DFT, and was followed down on both sides. A lower path, or another reaction altogether, may exist. Any barrier between the gas and the path's start wasn't searched for in DFT. Beside those counts, a second search from 40 new starts, with another learned potential, offered DFT one further path. The path that is given came from it. The lowest product was also sought by a second search, from new starts.", "clusters": "A value “on a cluster” is the slab's in ωB97M-V, plus the named method's less ωB97M-V's on H15NOSi4, which is cut from each structure around the reacting atoms, with H on its 9 cut bonds. A gas is its own cluster. Those runs are the DFT code's, all-electron and scalar-relativistic, with the functionals in x2c-TZVPPall with added diffuse functions, and with no counterpoise correction. CCSD(T) is on restricted Hartree–Fock orbitals, with a frozen core and frozen natural orbitals, in x2c-TZVPPall, and MP2 adds the step to x2c-QZVPPall with diffuse functions, without extrapolating. Whatever the cluster leaves out, such as most of a molecule's binding by dispersion, stays the hybrid's. As a test of the cut, the change from r²SCAN+rVV10 to ωB97M-V in the reaction energy differs by 0.02 eV between cluster and slab, or 3% of that value.", "zero_point_terms": "They are harmonic, from the vibrations of 12 atoms at and around the reacting bonds, with all the others held.", "warnings": "The optimiser's points go through the program's interface for dynamics, which can warn of a trajectory's energy whenever the search jumps to an unrelated structure. A real change of electronic state at a given structure shows against its single point, and is then listed as a doubt."}, "known_errors": ["Where 17 saddles from the same search were set against experiments, mostly for small molecules on silicon and metals, r²SCAN+rVV10's energy from the gas was off by 0.38 eV on average (70% of their mean size), and too low in 16. Against seven measured activation energies of eliminations from silanes, halodisilanes and germanes in the gas, r²SCAN+rVV10 with zero-point terms was off by 0.18 eV on average (8%), and missed our mark on the changes between like reactions (0.28 eV off, or about 100% of their mean size). On those molecules ωB97M-V (7%) and CCSD(T) (5%) met our marks. The highest step of one atom's removal didn't predict the measured activation energies of eight whole etches of Si and SiO₂, and missed our mark. Three of those, all by halogens or their atoms, had a stage for which no path to a stable product was found, and the other five were off by 0.8 eV on average (about 80%).", "In a random 44 steps with a whole barrier, a harder search from another seed moved that by a mean 0.04 eV (3%), and lowered no highest saddle by over 0.05 eV, but in two it found only a barrier 0.3 or 0.5 eV (5 or 48%) higher. Of eight with a partial or stray path, it lowered one by 1.05 eV (75% of those barriers' mean). Of 11 with no barrier, it gave a saddle in one. ", "Energies are electronic ones, extrapolated to no smearing, with no zero-point, thermal or entropy terms and no spin–orbit coupling. They hold for this slab and coverage, and the slab's size wasn't varied for this case."], "doubts": ["Some of these results are doubtful; see the notes after them."], "reacting_bonds": {"mechanism_searched": "The reacting Si atom gains OH, and the H atom from which it parts gains H. The proton goes by way of NH₃, which takes it and gives up one of its own.", "site_and_mechanism": "by a relay", "bonds_to_form": ["Si46–O73", "N76–H74", "H64–H77"], "bonds_to_break": ["O73–H74", "N76–H77", "Si46–H64"]}, "outcome": "One saddle was found on the path.", "values": [{"quantity": "barrier, for a part of the step", "definition": "The energy of the saddle less that of the path's start.", "eV": {"r²SCAN+rVV10": 0.72, "CCSD(T) on a cluster": 1.11, "HSE06-D3(BJ)": 0.85, "rev-vdW-DF2": 0.76, "RPBE": 1.06, "ωB97M-V": 1.02}, "agreement": "The slab's 4 methods with dispersion span 0.30 eV, or 42% of r²SCAN+rVV10's value.", "zero_point_term_to_add_eV": {"r²SCAN+rVV10": -0.04}}, {"quantity": "saddle's energy from the gas, for a part of the step", "definition": "The energy of the saddle less that of the reactants apart. It's negative where the saddle lies below the gas's level.", "eV": {"r²SCAN+rVV10": 0.18, "CCSD(T) on a cluster": 0.6, "HSE06-D3(BJ)": 0.32, "rev-vdW-DF2": 0.25, "RPBE": 1.04, "ωB97M-V": 0.48}, "agreement": "The slab's 4 methods with dispersion agree on the sign, and span 0.30 eV, or 167% of r²SCAN+rVV10's value. RPBE, without dispersion, has the same sign as r²SCAN+rVV10.", "zero_point_term_to_add_eV": {"r²SCAN+rVV10": 0.11}}, {"quantity": "reverse barrier, for a part of the step", "definition": "The energy of the saddle less that of the path's end.", "eV": {"r²SCAN+rVV10": 0.99, "CCSD(T) on a cluster": 1.36, "HSE06-D3(BJ)": 1.05, "rev-vdW-DF2": 1.06, "RPBE": 1.42, "ωB97M-V": 1.26}, "agreement": "The slab's 4 methods with dispersion span 0.27 eV, or 27% of r²SCAN+rVV10's value.", "zero_point_term_to_add_eV": {"r²SCAN+rVV10": 0.13}}, {"quantity": "adsorption energy", "definition": "The energy of the path's start less that of the reactants apart. It's negative where the gas binds, before it reacts. Only places near the reacting sites were searched.", "eV": {"r²SCAN+rVV10": -0.55, "CCSD(T) on a cluster": -0.52, "HSE06-D3(BJ)": -0.53, "rev-vdW-DF2": -0.51, "RPBE": -0.02, "ωB97M-V": -0.54}, "agreement": "The slab's 4 methods with dispersion agree on the sign, and span 0.04 eV, or 7% of r²SCAN+rVV10's value.", "zero_point_term_to_add_eV": {"r²SCAN+rVV10": 0.15}}, {"quantity": "reaction energy", "definition": "The energy of the products apart less that of the reactants apart. It's negative where the step releases energy. The surface after was relaxed from this path's end, and may not be in its lowest form.", "eV": {"r²SCAN+rVV10": -0.61, "CCSD(T) on a cluster": -0.53, "HSE06-D3(BJ)": -0.47, "rev-vdW-DF2": -0.59, "RPBE": -0.38, "ωB97M-V": -0.54}, "agreement": "The slab's 4 methods with dispersion agree on the sign, and span 0.14 eV, or 23% of r²SCAN+rVV10's value. RPBE, without dispersion, has the same sign as r²SCAN+rVV10.", "zero_point_term_to_add_eV": {"r²SCAN+rVV10": -0.14}}, {"quantity": "reaction energy before anything leaves", "definition": "The energy of the path's end less that of the reactants apart.", "eV": {"r²SCAN+rVV10": -0.81, "CCSD(T) on a cluster": -0.76, "HSE06-D3(BJ)": -0.74, "rev-vdW-DF2": -0.82, "RPBE": -0.38, "ωB97M-V": -0.77}, "agreement": "The slab's 4 methods with dispersion agree on the sign, and span 0.08 eV, or 10% of r²SCAN+rVV10's value. RPBE, without dispersion, has the same sign as r²SCAN+rVV10.", "zero_point_term_to_add_eV": {"r²SCAN+rVV10": -0.03}}, {"quantity": "desorption energy of what leaves", "definition": "The energy of the products apart less that of the path's end. It includes the surface's relaxation afterwards, and no barrier to it was searched for.", "eV": {"r²SCAN+rVV10": 0.21, "CCSD(T) on a cluster": 0.24, "HSE06-D3(BJ)": 0.27, "rev-vdW-DF2": 0.23, "RPBE": 0.0, "ωB97M-V": 0.24}, "agreement": "The slab's 4 methods with dispersion agree on the sign, and span 0.06 eV, or 29% of r²SCAN+rVV10's value.", "zero_point_term_to_add_eV": {"r²SCAN+rVV10": -0.11}}], "notes": ["Where two minima follow each other on the path, the saddle between them wasn't located. They can differ in conformation or in bonding.", "A separate search over sites and conformers found no product of this equation alone that lies more than 0.05 eV below this path's.", "No rate is given, since the barrier or the vibrations that were calculated don't support one."], "states": {"about": "All of these are r²SCAN+rVV10's, unless a key names another method. An atom's number is its place in the cell, and a bonded neighbour is any atom within about 1.3 times the sum of the covalent radii, which at a saddle can be a mere contact. Energies count from the surface before the step, with any arriving gas far away. An imaginary wavenumber is from DFT's curvature along a direction that the optimiser's model gave, so its size is a lower limit. Stiff vibrations are the harmonic ones above 1300 cm⁻¹, of the atoms around the reacting bonds alone. Bader's charges are left out where their basins were doubtful, and on a slab with covalent bonds between like atoms, where their signs can mislead. Löwdin's are on another scale, and are too positive by the electrons that their orbitals miss, as their mean shows. A slab's gap and edges are those of the whole thin slab at its k-points, surface states and underside included, so they aren't the material's own. Those points omit Γ, so they can overstate even the slab's gap, and serve only to compare states. Where a molecule has no bound empty level, its LUMO is a state of its box. The dipole is the whole cell's, and is positive where its positive end is on top.", "in_order": [{"state": "the surface before the step", "is": "a minimum", "lengths_Å": {"Si46–H64": 1.49}, "stiff_vibrations_per_cm": [2150], "bonded_neighbours_Å": {"Si46": "H64 1.49, Si45 2.34, Si37 2.35, Si43 2.35", "H64": "Si46 1.49"}, "loewdin_charges_e": {"Si46": 0.15, "H64": -0.05, "mean of all atoms": 0.04}, "gap_eV": {"r²SCAN+rVV10": 1.42, "HSE06-D3(BJ)": 1.85}, "band_edges_from_the_vacuum_eV": {"r²SCAN+rVV10": {"highest_filled": -5.04, "lowest_empty": -3.62}, "HSE06-D3(BJ)": {"highest_filled": -5.27, "lowest_empty": -3.42}}, "dipole_e_Å": 0.0}, {"state": "the first arriving gas", "is": "a molecule of H₂O", "lengths_Å": {"O73–H74": 0.96}, "stiff_vibrations_per_cm": [1642, 3811, 3913], "bonded_neighbours_Å": {"O73": "H74 0.96, H75 0.96", "H74": "O73 0.96"}, "loewdin_charges_e": {"O73": -0.73, "H74": 0.43, "mean of all atoms": 0.04}, "homo_lumo_gap_eV": {"r²SCAN+rVV10": 7.22, "HSE06-D3(BJ)": 7.97}}, {"state": "the second arriving gas", "is": "a molecule of NH₃", "lengths_Å": {"N76–H77": 1.01}, "stiff_vibrations_per_cm": [1670, 1671, 3475, 3593, 3593], "bonded_neighbours_Å": {"N76": "H78 1.01, H77 1.01, H79 1.01", "H77": "N76 1.01"}, "loewdin_charges_e": {"N76": -0.82, "H77": 0.33, "mean of all atoms": 0.04}, "homo_lumo_gap_eV": {"r²SCAN+rVV10": 6.23, "HSE06-D3(BJ)": 6.76}}, {"state": "the path's start", "is": "a minimum", "energy_eV": -0.55, "lengths_Å": {"Si46–O73": 3.36, "N76–H74": 1.87, "H64–H77": 2.69, "O73–H74": 0.98, "N76–H77": 1.01, "Si46–H64": 1.49}, "bonded_neighbours_Å": {"Si46": "H64 1.49, Si43 2.34, Si37 2.35, Si45 2.35", "H64": "Si46 1.49", "O73": "H75 0.96, H74 0.98", "H74": "O73 0.98", "N76": "H79 1.01, H78 1.01, H77 1.01", "H77": "N76 1.01"}, "loewdin_charges_e": {"Si46": 0.17, "H64": -0.05, "O73": -0.75, "H74": 0.38, "N76": -0.76, "H77": 0.33, "mean of all atoms": 0.04}, "gap_eV": {"r²SCAN+rVV10": 1.42, "HSE06-D3(BJ)": 1.85}, "dipole_e_Å": 0.37}, {"state": "intermediate 1", "is": "a minimum", "energy_eV": 0.11, "lengths_Å": {"Si46–O73": 1.79, "N76–H74": 1.13, "H64–H77": 2.23, "O73–H74": 1.43, "N76–H77": 1.02, "Si46–H64": 1.55}}, {"state": "the saddle", "is": "a saddle", "energy_eV": 0.18, "lengths_Å": {"Si46–O73": 1.71, "N76–H74": 1.02, "H64–H77": 1.09, "O73–H74": 2.3, "N76–H77": 1.22, "Si46–H64": 1.72}, "angles_deg": {"H74–O73–Si46": 116, "H64–Si46–O73": 81, "O73–H74–N76": 103, "H77–N76–H74": 103, "N76–H77–H64": 172, "Si46–H64–H77": 115}, "imaginary_wavenumber_per_cm": 361, "bonded_neighbours_Å": {"Si46": "O73 1.71, H64 1.72, Si43 2.36, Si45 2.38, Si37 2.45", "H64": "Si46 1.72", "O73": "H75 0.96, Si46 1.71", "H74": "N76 1.02", "N76": "H79 1.01, H74 1.02, H78 1.02, H77 1.22", "H77": "N76 1.22"}, "loewdin_charges_e": {"Si46": 0.6, "H64": -0.2, "O73": -0.77, "H74": 0.38, "N76": -0.58, "H77": 0.26, "mean of all atoms": 0.04}, "gap_eV": {"r²SCAN+rVV10": 1.37, "HSE06-D3(BJ)": 1.79}, "dipole_e_Å": 0.79}, {"state": "the path's end", "is": "a minimum", "energy_eV": -0.81, "lengths_Å": {"Si46–O73": 1.67, "N76–H74": 1.02, "H64–H77": 0.75, "O73–H74": 2.24, "N76–H77": 2.75, "Si46–H64": 5.53}, "stiff_vibrations_per_cm": [1662, 1679, 3447, 3563, 3585, 3830, 4364], "bonded_neighbours_Å": {"Si46": "O73 1.67, Si45 2.34, Si37 2.35, Si43 2.35", "H64": "H77 0.75", "O73": "H75 0.96, Si46 1.67", "H74": "N76 1.02", "N76": "H78 1.01, H79 1.01, H74 1.02", "H77": "H64 0.75"}, "loewdin_charges_e": {"Si46": 0.62, "H64": 0.02, "O73": -0.74, "H74": 0.32, "N76": -0.81, "H77": 0.04, "mean of all atoms": 0.04}, "gap_eV": {"r²SCAN+rVV10": 1.41, "HSE06-D3(BJ)": 1.84}, "dipole_e_Å": 0.07}, {"state": "the surface after the step", "is": "a minimum", "lengths_Å": {"Si46–O73": 1.66}, "stiff_vibrations_per_cm": [3841], "bonded_neighbours_Å": {"Si46": "O73 1.66, Si45 2.34, Si37 2.35, Si43 2.35", "O73": "H75 0.96, Si46 1.66"}, "loewdin_charges_e": {"Si46": 0.64, "O73": -0.74, "mean of all atoms": 0.04}, "gap_eV": {"r²SCAN+rVV10": 1.41, "HSE06-D3(BJ)": 1.84}, "band_edges_from_the_vacuum_eV": {"r²SCAN+rVV10": {"highest_filled": -4.97, "lowest_empty": -3.56}, "HSE06-D3(BJ)": {"highest_filled": -5.22, "lowest_empty": -3.38}}, "dipole_e_Å": 0.04}, {"state": "the first leaving gas", "is": "a molecule of H₂", "lengths_Å": {"H64–H77": 0.74}, "stiff_vibrations_per_cm": [4429], "bonded_neighbours_Å": {"H64": "H77 0.74", "H77": "H64 0.74"}, "loewdin_charges_e": {"H64": 0.04, "H77": 0.04, "mean of all atoms": 0.04}, "homo_lumo_gap_eV": {"r²SCAN+rVV10": 10.91, "HSE06-D3(BJ)": 11.49}}, {"state": "the second leaving gas", "is": "a molecule of NH₃", "lengths_Å": {"N76–H74": 1.01}, "stiff_vibrations_per_cm": [1668, 1669, 3474, 3592, 3592], "bonded_neighbours_Å": {"H74": "N76 1.01", "N76": "H74 1.01, H79 1.01, H78 1.01"}, "loewdin_charges_e": {"H74": 0.33, "N76": -0.82, "mean of all atoms": 0.04}, "homo_lumo_gap_eV": {"r²SCAN+rVV10": 6.23, "HSE06-D3(BJ)": 6.76}}]}, "structures": {"about": "Positions in Å of the reacting groups and the atoms that hold them, with the vacuum along +z. The minima and saddles are r²SCAN+rVV10's. The slab is periodic in its plane, so two bonded atoms may be printed a cell apart.", "the path's start": "Si37 5.77 5.54 13.81; Si43 1.93 5.55 13.74; Si45 3.85 2.22 13.80; Si46 3.83 4.45 14.55; H64 3.71 4.51 16.04; O73 5.80 3.51 17.10; H74 5.05 3.01 17.49; H75 6.59 3.04 17.40; N76 3.50 2.21 18.14; H77 2.73 2.52 17.55; H78 3.47 1.20 18.13; H79 3.27 2.50 19.09", "the saddle": "Si37 5.66 5.49 13.73; Si43 1.93 5.53 13.81; Si45 3.84 2.25 13.79; Si46 3.75 4.40 14.81; H64 2.56 3.67 15.80; O73 4.41 4.77 16.35; H74 4.04 3.22 18.00; H75 5.21 5.30 16.29; N76 3.55 2.48 17.52; H77 2.95 3.07 16.63; H78 4.23 1.86 17.07; H79 2.94 1.94 18.13", "the path's end": "Si37 5.76 5.54 13.76; Si43 1.92 5.54 13.76; Si45 3.84 2.21 13.78; Si46 3.84 4.43 14.54; H64 0.15 2.45 18.16; O73 3.85 4.34 16.21; H74 3.73 2.55 17.56; H75 3.86 5.17 16.68; N76 3.57 1.75 18.15; H77 0.85 2.20 18.12; H78 4.33 1.10 17.98; H79 3.67 2.06 19.11"}, "notes_on_the_results": {"doubts": ["O73–H74 parted between the path's start and intermediate 1, where no saddle was located, so the saddles given are those of other parts of the step.", "Intermediate 1 lies 0.65 eV above the path's start. No path up to it was converged, so a higher saddle may lie there."]}, "run_times": ["search for the step's paths with the learned potential PET-MAD and D3(BJ) (79 atoms): 2,892 s on 16 vCPUs (AMD EPYC).", "starts for a second search with the learned potential PET-MAD and D3(BJ) (79 atoms): 308 s on 8 vCPUs (AMD EPYC).", "searches for saddles and their ends with a learned potential, and not DFT (79 atoms): 52 s on one shared H100.", "single points on a second search's paths with the learned potential PET-MAD and D3(BJ) (79 atoms): 59 s on 4 vCPUs (AMD EPYC).", "r²SCAN+rVV10 relaxation, with the learned potential PET-MAD choosing the steps, 11 runs (72 to 79 atoms): 35 to 150 s each on 16 vCPUs (AMD EPYC, Intel Xeon).", "r²SCAN+rVV10 single point, with a search for lower electronic states, 15 runs (72 to 79 atoms): 51 to 136 s each on 16 vCPUs (AMD EPYC, Intel Xeon).", "r²SCAN+rVV10 relaxation of a molecule in the DFT code, with the learned potential PET-MAD choosing the steps, 5 runs (2 to 4 atoms): 9 to 30 s each on 8 vCPUs (AMD EPYC).", "r²SCAN+rVV10 single point of a molecule in the DFT code, with a search for lower electronic states, 5 runs (2 to 4 atoms): 13 to 25 s each on 8 vCPUs (AMD EPYC).", "r²SCAN+rVV10 search for saddles and their ends in the DFT code, with the learned potential PET-MAD choosing the steps (79 atoms): 963 s on 16 vCPUs (AMD EPYC).", "search for the lowest product with the learned potential PET-MAD and D3(BJ), 2 runs (75 to 79 atoms): 145 to 161 s each on 16 vCPUs (AMD EPYC).", "first guesses at the step's saddles with the learned potential PET-MAD and D3(BJ) (75 atoms): 259 s on 16 vCPUs (AMD EPYC).", "relaxations with a learned potential, and not DFT (73 atoms): 14 s on one shared H100.", "checks of the proposed structures with the learned potential PET-MAD and D3(BJ) (75 atoms): 21 s on 8 vCPUs (AMD EPYC).", "rev-vdW-DF2 single point of a molecule in the DFT code, with a search for lower electronic states, 4 runs (2 to 4 atoms): 9 to 15 s each on 8 vCPUs (AMD EPYC).", "RPBE single point of a molecule in the DFT code, with a search for lower electronic states, 4 runs (2 to 4 atoms): 6 to 11 s each on 8 vCPUs (AMD EPYC).", "HSE06-D3(BJ) single point of a molecule in the DFT code, with a search for lower electronic states, 4 runs (2 to 4 atoms): 11 to 19 s each on 8 vCPUs (AMD EPYC).", "ωB97M-V single point of a molecule in the DFT code, with a search for lower electronic states, 4 runs (2 to 4 atoms): 30 to 53 s each on 8 vCPUs (AMD EPYC).", "rev-vdW-DF2 single point, with a search for lower electronic states (72 atoms): 111 s on 16 vCPUs (Intel Xeon).", "RPBE single point, with a search for lower electronic states (72 atoms): 26 s on 16 vCPUs (AMD EPYC).", "HSE06-D3(BJ) single point, with a search for lower electronic states (72 atoms): 16 s on one H200.", "ωB97M-V single point, with a search for lower electronic states (72 atoms): 47 s on one H200.", "rev-vdW-DF2 single points on 4 structures in the DFT code, with a search for lower electronic states (79 atoms): 224 s on 16 vCPUs (AMD EPYC).", "RPBE single points on 4 structures in the DFT code, with a search for lower electronic states (79 atoms): 180 s on 16 vCPUs (AMD EPYC).", "HSE06-D3(BJ) single points on 4 structures in the DFT code, with a search for lower electronic states (79 atoms): 58 s on one H200.", "ωB97M-V single points on 4 structures in the DFT code, with a search for lower electronic states (79 atoms): 176 s on one H100.", "r²SCAN+rVV10 force constants by finite differences in the DFT code, 5 runs (72 to 79 atoms): 463 to 831 s each on 16 vCPUs (AMD EPYC, Intel Xeon).", "r²SCAN+rVV10 force constants by finite differences in the DFT code, 4 runs (2 to 4 atoms): 32 to 68 s each on 8 vCPUs (AMD EPYC).", "single points of a molecule or a capped cluster in HSE06-D3(BJ), ωB97M-V, r²SCAN+rVV10, in a triple-zeta basis, in the DFT code, 9 runs (2 to 21 atoms): 2 to 17 s each on 8 vCPUs (AMD EPYC).", "CCSD(T) of a molecule or a capped cluster in a triple-zeta basis, with MP2 in a quadruple-zeta one, in the DFT code, 6 runs (2 to 15 atoms): 3 to 61 s each on 8 vCPUs (AMD EPYC).", "CCSD(T) of a molecule or a capped cluster in a triple-zeta basis, with MP2 in a quadruple-zeta one, in the DFT code, 3 runs (21 atoms): 57 to 86 s each on 16 vCPUs (AMD EPYC, Intel Xeon)."]}